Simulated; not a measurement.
{"formula": "NaFeF3", "space_group": "Cmcm", "property": "magnetic ordering temperature, exchange couplings and magnons", "method": {"name": "r²SCAN+U (U = 2.5 eV on Fe) fit to collinear orders' energies, with a classical Monte Carlo", "program": "The DFT code and UppASD 6.0.2", "known_error": "On oxides and fluorides with a U it was mostly too low, and came within a quarter of the measured ordering temperature for 7 of 9 in our first test but only 1 of 11 in a second, where it gave 0.1 to 2 times the measured one, and it was far too high for a ferromagnetic iodide."}, "notes": ["These values belong to the calculated collinear order, which may well not be the real one, and another order would have others.", "The couplings are from the energies of collinear orders, with the relaxed crystal held. 15 runs were made, in cells of up to 20 atoms. The k-meshes have 40 to 96 points.", "The magnons are from linear spin-wave theory without anisotropy.", "The Curie–Weiss temperature is much rougher than an ordering temperature, and can have the wrong sign where couplings compete.", "A coupling's neighbours are the number of such pairs that an atom of its first site has, on average.", "The model lacks the coupling between spins two steps apart along a row of neighbours that repeats every 3.12 Å. Where other fits of ours had such a coupling, it made 23 of 149 otherwise stable orders unstable, so a spiral isn't ruled out for the crystal.", "With the same couplings, quantum spins S would have mean-field and Curie–Weiss temperatures (S + 1)/S times as large as these classical ones.", "With a U the couplings and magnons may still be too strong. Classical spins order too low, which can hide that in the temperature.", "The remaining notes are on the crystal's structure and ground state.", "The measured crystal that matches it was made under high pressure, and may be only metastable at normal pressure.", "In our tests on five chlorides and bromides, the gap in r²SCAN with a U was up to 1.5 eV too narrow. We have tested no fluoride, whose gap may be several eV too narrow.", "r²SCAN+U can choose the wrong magnetic order, or give one to a crystal that really has none."], "caution": "Some of these results are doubtful; see the notes after them.", "structure": {"cell": {"a": 3.123, "b": 10.176, "c": 7.372}, "sites": [["Na", "4c", 0, 0.25, 0.25], ["Fe", "4a", 0, 0, 0], ["F", "4c", 0, 0.9159, 0.25], ["F", "8f", 0, 0.3684, 0.5588]], "relaxed_in": "r²SCAN+U (U = 2.5 eV on Fe)", "starting_structure": "a measured one from the Crystallography Open Database"}, "values": {"neel_temperature_K": 27, "mean_field_temperature_K": 57, "curie_weiss_temperature_K": -15, "model_keeps_the_order": true, "magnon_bandwidth_meV": 10, "fastest_magnon_speed_km_per_s": 2.6, "slowest_magnon_speed_km_per_s": 0.24, "mean_spins_with_what_they_induce_μB": {"Fe": 4.0}, "chief_couplings": [{"pair": "Fe–Fe", "distance_Å": 3.12, "neighbours": 2, "spins": "parallel", "J_meV": 2.75}, {"pair": "Fe–Fe", "distance_Å": 3.69, "neighbours": 2, "spins": "opposed", "J_meV": -4.6}, {"pair": "Fe–Fe", "distance_Å": 4.83, "neighbours": 4, "spins": "opposed", "J_meV": -0.02}, {"pair": "Fe–Fe", "distance_Å": 5.32, "neighbours": 4, "spins": "parallel", "J_meV": 0.0}, {"pair": "Fe–Fe", "distance_Å": 6.47, "neighbours": 8, "spins": "opposed", "J_meV": -0.01}, {"pair": "Fe–Fe", "distance_Å": 7.37, "neighbours": 2, "spins": "parallel", "J_meV": 0.0}]}, "measured": ["The measured magnetic order is antiferromagnetic, at low temperature (quoted by Jakymiw et al., Physics and Chemistry of Minerals, 2017).", "The measured Néel temperature is 48 K (quoted by Jakymiw et al., Physics and Chemistry of Minerals, 2017).", "A real order can be non-collinear, or repeat over a longer distance than any of the few arrangements that are calculated.", "Measured on NaFeF3 (Pnma): Curie-Weiss temperature -124 K (from the magnetic susceptibility, on a powder).", "Measured: Néel temperature 46 K (postperovskite, polycrystal, canted, weak ferromagnetism; phase recovered from high pressure, magnetic susceptibility)."], "ground_state": {"method": "r²SCAN+U", "program": "dft", "energy_above_hull_meV_per_atom": 5, "magnetic_order": "antiferromagnetic"}, "notes_on_the_results": {"notes": ["They are fitted to E = −Σ J e·e over pairs of unit vectors, so a positive J favours parallel spins. There are 6 couplings, out to 7.4 Å, which take in those of longer bonds. The fit has no separate term for 3 bonds within that reach. The fit misses the energies by 0.00 meV per spin, where those energies span 15 meV per spin.", "All of one atom's couplings add up to: Fe +14.8 meV. In such a sum each counts as positive where it favours this order. In the model, parallel spins lie 9.3 meV per spin above this order, with the structure held.", "In the model this order is stable against every small turn, so no spiral, canting or other order lies lower.", "In one direction its order has next to no stiffness, since its layers or chains are hardly coupled or since couplings cancel, and a lone layer or chain of such spins never quite orders. So the Monte Carlo's figure is only an estimate: the temperature at which the order spreads across the finite sample that was simulated, or across one of its layers. Whether and where the real crystal orders would depend on its anisotropy and on quantum fluctuations, which are left out."]}, "run_times": {"this_property": ["r²SCAN+U single point, 15 runs (spin-polarised): from 13 s (10 atoms, 96 k-points) to 28 s (20 atoms, 48 k-points) on 4 vCPUs (AMD EPYC), summing to 5.2 min.", "UppASD, classical Heisenberg Monte Carlo temperature scan with the model's ground state and spin waves (2 spins and 22 couplings per cell, supercells of some thousands of spins): 24 s on 16 vCPUs (AMD EPYC).", "Together these used 27 vCPU-minutes."]}}